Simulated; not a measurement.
{"formula": "Mg2SbN3", "space_group": "Cmc2_1", "property": "point defect", "of": {"defect": "Li on Mg's site"}, "method": {"name": "DD-RSH-CAM supercell at one k-point, with the atoms held where r²SCAN left them after a search in PBEsol, and corrected for its size", "program": "VASP 6.6.1, with our DFT code for the band gap and the permittivities, and pydefect 0.10.1 for the correction", "known_error": "Four deep acceptors' levels were 0.4 to 1.2 eV deeper than measured."}, "notes": ["Charges from +3 to −1 were calculated, in a supercell of 72 atoms whose images lie 10.3 Å apart. There, at one mean-value k-point, away from Γ, VASP relaxed 16 defect structures with PBEsol, and then, with r²SCAN, the best at each charge that the defect held. A relaxation stops, often at its first step in the second functional, once it is predicted to gain under 4 meV more in the first or 8 meV in the second, and that gain is counted. One that runs out of steps may have up to 50 meV left. The size correction (after Kumagai and Oba) uses a static permittivity of 8.1 to 10.4 by axis.", "Each charge's spin was chosen at a k-point that splits degenerate levels, and in PBEsol unless another came close there, so a higher one may be the true one. This Li has no valence electron left to give once the defect's charge is −1, so at +1 the further holes are on the host's atoms. Only the nearest neighbours are listed, so longer bonds may be left out.", "The remaining notes are on the crystal's structure and ground state.", "The gap in r²SCAN is typically 20 to 30% too narrow, by our tests."], "caution": "Some of these results are doubtful; see the notes after them.", "structure": {"cell": {"a": 10.257, "b": 5.897, "c": 5.357}, "sites": [["Mg", "8b", 0.1703, 0.1622, 0], ["Sb", "4a", 0, 0.3244, 0.4942], ["N", "4a", 0, 0.347, 0.8752], ["N", "8b", 0.1606, 0.1745, 0.3893]], "relaxed_in": "r²SCAN", "starting_structure": "a calculated one from the Materials Project"}, "values": {"host_band_gap_eV": 3.33, "stable_charges": [1, 0, -1], "further_charges_may_be_stable": true, "transition_levels": [{"charges": "+1/0", "above_valence_band_eV": 1.32, "below_conduction_band_eV": 2.0}, {"charges": "0/-1", "above_valence_band_eV": 1.61, "below_conduction_band_eV": 1.72}]}, "ground_state": {"method": "r²SCAN", "program": "our DFT code", "energy_above_hull_meV_per_atom": 0, "magnetic_order": "none"}, "notes_on_the_results": {"notes": ["VASP then ran DD-RSH-CAM on six of the defect's structures and on the perfect cell, with the atoms held. Those are the states that were stable in r²SCAN or might become so, and the hybrid hasn't tested any other charge. The valence-band top is the perfect cell's highest level, moved by r²SCAN's step from its k-point to the true top, and the gap of 3.3 eV is DD-RSH-CAM's by our DFT code. These values leave out spin–orbit coupling, which hardly changes the ground state's gap. DD-RSH-CAM's share of exact exchange falls from 100% at short range to 20% at long range, which is the inverse of the crystal's electronic permittivity, and is half way between at 0.4 Å.", "A charge of +3 isn't counted, since its last carriers may belong to the host, and stay near the defect only in so small a cell. But it may be a real state of the defect.", "A charge of +2 isn't counted, since in r²SCAN the last carrier at +2 lies on the host, and is repelled by the defect.", "As the Fermi level rises through the gap, the defect's charge seems to go from +3 to +2, then +1, then 0, then −1. (+3/+2) isn't settled, and came out 0.40 eV above the valence-band top and 2.92 eV below the conduction-band bottom. (+2/+1) isn't settled, and came out 0.95 eV above the valence-band top and 2.38 eV below the conduction-band bottom. (+1/0) lies 1.32 eV above the valence-band top and 2.00 eV below the conduction-band bottom. (0/−1) lies 1.61 eV above the valence-band top and 1.72 eV below the conduction-band bottom.", "Counting from the valence-band top, the study from r²SCAN's energies, in HSE06's gap of 2.7 eV, has (+2/+1) at 0.47 eV; (+1/0) at 0.84 eV; (0/−1) at 1.02 eV. That puts (+2/+1) 2.23 eV, (+1/0) 1.86 eV and (0/−1) 1.68 eV below HSE06's conduction-band bottom. That study's energy at a charge of 0 isn't plain r²SCAN's, whose self-interaction tends to spread a carrier. The trapped hole's energy is taken from its orbital, as calculated in the same structure without that carrier. Not all of that study's levels are settled.", "At a charge of −1, it has 4 N at 2.08 to 2.21 Å, where Mg had 4 N at 2.07 to 2.16 Å. At a charge of 0, with one unpaired electron and 73% of the atoms' spin on one N, it has 3 N at 2.01 to 2.16 Å, where Mg had 4 N at 2.07 to 2.16 Å (of which 1 N is now 2.46 Å away). At a charge of +1, it has 4 N at 1.97 to 2.36 Å, where Mg had 4 N at 2.07 to 2.16 Å, and lies 0.5 Å off the site, and one N atom has moved 1.7 Å off its site, and two N have formed a bond of 1.15 Å. At a charge of +2, with one unpaired electron and 67% of the atoms' spin on two N and one Sb, it has 3 N at 1.94 to 2.00 Å, where Mg had 4 N at 2.07 to 2.16 Å (of which 1 N is now 2.43 Å away), and lies 0.6 Å off the site, and one N atom has moved 1.8 Å off its site, and two N have formed a bond of 1.14 Å. At a charge of +3, with two unpaired electrons and 57% of the atoms' spin on two N and two Sb, it has 3 N at 1.94 to 2.05 Å, where Mg had 4 N at 2.07 to 2.16 Å (of which 1 N is now 2.39 Å away), and lies 0.6 Å off the site, and one N atom has moved 1.7 Å off its site, and two N have formed a bond of 1.14 Å.", "At a charge of +2, DD-RSH-CAM leaves a force of 3.7 eV/Å, net of any in the perfect cell, on an atom, so that state might gain up to some tenths of an eV by relaxing. With self-interaction taken out, the study in r²SCAN traps a hole 1.02 eV from the valence-band top, at a charge of 0. Methods can differ by half an eV or more on such a carrier, even on one structure.", "The remaining notes are on the crystal's structure and ground state.", "An estimate puts this formula's other structure higher. It rests on a stored DFT result in our DFT code's r²SCAN+rVV10, shifted by a fit to the scale of our DFT code's r²SCAN. Only the shift depends on a structure that a learned potential relaxed."]}, "run_times": {"this_property": ["Our DFT code, r²SCAN DFPT permittivity and Born charges with their ground state (12 atoms, 96 k-points, further k-points of its own for the field's response): 35 s on 16 vCPUs (AMD EPYC).", "Our DFT code, RPA@r²SCAN dielectric matrix at one q-point with its ground state (12 atoms, 4 k-points, 676 empty bands, 150 eV screening cutoff): 12 s on 16 vCPUs (AMD EPYC).", "Our DFT code, DD-RSH-CAM single point (12 atoms, 64 k-points): 44 s on 16 vCPUs (AMD EPYC).", "Our DFT code, DD-RSH-CAM's screened stand-in single point with band energies (12 atoms, 64 k-points, bands at 2 k-points): 58 s on 16 vCPUs (AMD EPYC).", "Our DFT code, r²SCAN single point (12 atoms, 72 k-points): 8 s on 4 vCPUs (AMD EPYC).", "Our DFT code, HSE06 single point with band energies (12 atoms, 64 k-points, bands at 2 k-points): 38 s on 16 vCPUs (AMD EPYC).", "Our DFT code, r²SCAN single point with band energies (12 atoms, 150 k-points, bands at 4 k-points): 11 s on 4 vCPUs (AMD EPYC).", "Our DFT code, r²SCAN DFPT Γ-point phonons, permittivity and Born charges with their ground state (12 atoms, 96 k-points, further k-points of its own for the field's response): 3.0 min on 4 vCPUs (Intel Xeon Platinum 8488C).", "pydefect, finite-size charge corrections, 28 runs: 2 to 4 s each on 4 vCPUs (AMD EPYC), summing to 67 s.", "Its runs, timed or not, include those on the perfect crystal, and the semilocal search for the defect's structures."]}}